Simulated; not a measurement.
{"formula": "LaAgSi", "space_group": "P6_3/mmc", "property": "orbital make-up of the electronic states", "method": {"name": "r²SCAN, with Löwdin's projections of the states", "program": "our DFT code", "known_error": "In our tests on 61 crystals, our DFT code and VASP agreed within 0.05 eV on a centre and 1 point on a share nine times in ten, but another choice of orbitals often changes a share by 10 to 60% of itself, and typically moves a centre by 0.1 eV, or by 0.3 for an early metal's d and 0.7 for a metal's p."}, "notes": ["Our DFT code projects the states on free atoms' orbitals, made orthogonal by Löwdin's method, and our own script averages over energy, so counts and shares are approximate.", "A shell's centre is the mean energy of the middle 80% of its filled states, over all its element's atoms, and its marks are the means around their 10% and 90% points. Its count includes its share of the bonds, so a formally empty shell has one too.", "Energies are from the Fermi level, and states are counted down to −12 eV, or −17 for La 5d and Si 3p. A shell may have gaps between its marks, so its centre is a mean and needn't be a level. Weight in a distant band can pull a mark far out, and the centre too.", "Densities of states are of both spins, and are converged to about 5%, except beside narrow peaks and in dips. Those at the Fermi level are averaged over about 0.1 eV, so beside a steep edge they take in its tail.", "The rest of the states lies in shells that aren't named, such as most elements' outer s, or in no orbital, as between the atoms. Most metals' empty p shells aren't projected on, so their neighbours' counts and shares take in part of that weight.", "The d shell of La is wide enough to take in part of the neighbours' states, so its weight in the filled states and at the Fermi level can be too high.", "The f shell of La is empty in the free atom, so its count is mixed in from other states, and its weight in the filled states and at the Fermi level depends much on the projection."], "values": {"filled_shells": {"La 5d": {"electrons_per_atom": 2.0, "centre_eV": -2.56, "lower_mark_eV": -7.0, "upper_mark_eV": -0.8}, "La 4f": {"electrons_per_atom": 0.2, "centre_eV": -1.79, "lower_mark_eV": -5.7, "upper_mark_eV": -0.6}, "Ag 4d": {"electrons_per_atom": 9.7, "centre_eV": -5.55, "lower_mark_eV": -6.2, "upper_mark_eV": -4.7}, "Si 3p": {"electrons_per_atom": 3.3, "centre_eV": -2.06, "lower_mark_eV": -5.3, "upper_mark_eV": -0.8}}, "states_at_the_fermi_level_per_eV_per_atom": 0.15, "mean_states_per_eV_per_atom_in_ranges_from_the_fermi_level": {"−1.5 to 0 eV": 0.59, "−0.3 to 0 eV": 0.085, "0 to 0.3 eV": 0.73, "0 to 1.5 eV": 0.53}, "shares_at_the_fermi_level_percent": {"La 5d": 64, "Si 3p": 16, "Ag 4d": 7, "La 4f": 4, "the rest": 9}, "states_at_the_fermi_level_per_eV_per_atom_of_its_element": {"La 5d": 0.29, "La 4f": 0.02, "Ag 4d": 0.031, "Si 3p": 0.07}}, "structure": {"cell": {"a": 4.47, "c": 8.207}, "sites": [["La", "2a", 0, 0, 0], ["Ag", "2c", "1/3", "2/3", 0.25], ["Si", "2d", "1/3", "2/3", 0.75]], "relaxed_in": "r²SCAN", "starting_structure": "a calculated one from the Open Quantum Materials Database"}, "ground_state": {"method": "r²SCAN", "program": "our DFT code", "energy_above_hull_meV_per_atom": 0, "magnetic_order": "none"}, "notes_on_the_results": {"notes": ["Within 1.5 eV of the Fermi level the density of states, per eV and atom and averaged over about 0.1 eV, is highest (1.55) at −0.95 eV. It stays above half of that from −1.18 to −0.78 eV. Within 1.5 eV of the Fermi level it is lowest (0.076) at −0.20 eV.", "The remaining notes are on the crystal's structure and ground state.", "The crystal's relaxation began in space group Pnma with 12 atoms in the primitive cell, and ended within 0.03 Å of the higher symmetry of space group P6_3/mmc."]}, "run_times": {"this_property": ["Our DFT code, r²SCAN single point with density of states (6 atoms, 405 k-points, 2,312-point k-mesh for the density of states): 38 s on 4 vCPUs (Intel Xeon)."]}}